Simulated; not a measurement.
{"formula": "CsYMnS3", "space_group": "Cmcm", "property": "Bader charges", "method": {"name": "r²SCAN+rVV10, with Bader's analysis of the density", "program": "our DFT code", "known_error": "In our tests on over 100 crystals, our DFT code's and VASP's mean charges of an element differed by 0.01 e in the median, and by about 0.3 e at most, in perchlorates, where our DFT code's match a calculation with all the electrons."}, "notes": ["A Bader charge is not an oxidation state: in a salt it's usually smaller, and in an alloy it also counts how the atoms share the space.", "Our own script averages the atoms' charges, and gives any maximum of the density on a bond between two like atoms of a non-metal or metalloid to those atoms.", "The remaining notes are on the crystal's structure and ground state.", "Without a U, the gap in r²SCAN+rVV10 of a compound with moments on an open d shell can be several times too narrow.", "r²SCAN+rVV10 can choose the wrong magnetic order, or give one to a crystal that really has none."], "values": {"mean_charges_e": {"Cs": 0.82, "Y": 2.01, "Mn": 1.12, "S": -1.32}, "mean_basin_volumes_Å3": {"Cs": 36.9, "Y": 14.3, "Mn": 13.1, "S": 33.0}}, "structure": {"cell": {"a": 4.026, "b": 15.242, "c": 10.645}, "sites": [["Cs", "4c", 0, 0.2628, 0.25], ["Y", "4a", 0, 0, 0], ["Mn", "4c", 0, 0.5409, 0.25], ["S", "4c", 0, 0.9518, 0.25], ["S", "8f", 0, 0.3837, 0.5573]], "relaxed_in": "r²SCAN+rVV10", "starting_structure": "a calculated one, made by putting other elements into a structure from the Materials Project or the Crystallography Open Database and relaxing it with the learned potential PET-OMat"}, "ground_state": {"method": "r²SCAN+rVV10", "program": "our DFT code", "energy_above_hull_meV_per_atom": 0, "magnetic_order": "antiferromagnetic"}, "run_times": {"this_property": ["Our DFT code, r²SCAN+rVV10 single point with Bader charges (24 atoms, 60 k-points, spin-polarised): 63 s on 16 vCPUs (Intel Xeon)."]}}